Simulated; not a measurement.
{"material": "amorphous HfAl₂O₅", "defect": "V in place of Hf", "method": "These results are calculated by density functional theory, in the hybrid HSE06 unless a key names another functional. The film is modelled by 6 periodic cells, with no surface, which were chosen from 8 for a low energy and a wide gap. First the learned potential PET-MAD-S 1.6 quenched them from the melt at about 70 K/ps, with springs to keep hot anions from pairing. r²SCAN then aged each by keeping whichever of over 100 local disturbances lowered it, and r²SCAN+rVV10 relaxed it to zero stress. Plain r²SCAN then relaxed its atoms once more. Each site is a random Hf atom of a cell. The film only relaxes about the defect, and isn't melted or annealed with it, so an impurity that was there during growth may be bonded otherwise. Our plane-wave PAW DFT code relaxed each charge at fixed volume and spin, first in r²SCAN (500 eV) from distorted starts and from the neighbouring charges' structures, and then in HSE06 (450 eV) from the best of those, at the k-point (¼, ¼, ¼), with Γ too for the band edges. Spin–orbit coupling and zero-point motion are left out. Charged cells have Kumagai and Oba's correction, and vertical levels that of Gake et al., both in our own code, with the film's dielectric constants from perturbation theory in r²SCAN, at Γ in one to three of its cells.", "known_error": "In our tests, mostly on vacancies, H and main-group guests in oxides and nitrides, a site's thermodynamic level in HSE06 moved by 0.05 eV in VASP at the same structures (root mean square), by 0.2 in a cell four times as large, and by 0.2 with 60% more starts, which moved a mean of six sites by 0.1. Most hardly moved, and a few by 1 eV or more. Those starts moved HSE06's vertical levels by 0.4 eV, and formation energies in both HSE06 and r²SCAN by 0.2, apart from two sites in Si₃N₄. Where we compared them, HSE06's gaps of such cells lay from about 1.5 eV under measured ones (SiO₂ and AlN) to about 1 over (Nb₂O₅), so whether a level near an edge is in a real film's gap isn't settled.", "check_against_measurements": "In HSE06, eleven vertical levels in amorphous oxides were 0.9 eV from measured absorption, photoemission and detrapping energies (root mean square), which misses our bar of 0.6, though an absorption also has the attraction that these leave out. The error in a change was 1.2 eV, against 2.1 for predicting none. HSE06's thermodynamic levels in two silicate glasses failed against redox potentials in melts: under 80% of pairs were in order, and changes were worse than predicting none. A melt compensates each charge and these cells don't, and the errors follow the defect's charge, by about 1 eV for each unit.", "definitions": "A level is the Fermi level at which two relaxed charges are equal in energy, whatever barrier lies between them. A vertical level keeps the atoms of its first charge, and has no attraction between electron and hole. Each method's edges are its own highest filled and lowest empty levels of the same cell with nothing added. They can be tail states, and they and the film's own traps can lie on the miscoordinated atoms that a fast quench leaves. U is the level at which a charge gains an electron less that at which it loses one. It is given only at sites where every carrier is on or beside the defect, and the spin on the V changes in both steps with no bond between anions made or broken, so its mean needn't be the difference of the mean levels. A carrier counts as spread if under about half of it lies in a sphere of 15 atoms' volume. So small a cell can't hold a shallow, hydrogen-like state. A state with no unpaired electron is spin-restricted. Each method has its own state of each charge, which is the lowest that it found, except that one with a spread carrier has to be 0.7 eV lower to count, and one with a carrier trapped elsewhere 0.5 eV. Charges that weren't tried can be lower, as the film itself can trap further carriers. A bond is any contact within 0.45 Å of the covalent radii's sum that no third atom bridges at over 80°. Formation energies have the Fermi level at the method's own valence edge, and exchange atoms with bcc V and hcp Hf. They leave out what the glass itself gained, where undoing the defect shows a gain. If the V held all the change, its formal valence would be the charge plus 4. An atom's spin or share is that in its Voronoi cell.", "charges_tried": ["+1", "0", "−1", "−2"], "site": "5 of 6", "place_angstrom": [5.57, 2.73, 7.17], "bonds_of_the_Hf_that_was_there_in_r2scan": "O at 1.95, O at 2.04, O at 2.13, O at 2.15, O at 2.16, O at 2.16 Å", "the_host_cells_atoms_by_number_of_bonds_in_r2scan": {"Al": {"4": 15, "5": 12, "6": 1}, "Hf": {"5": 1, "6": 10, "7": 3}, "O": {"2": 6, "3": 56, "4": 8}}, "structure_before_relaxing_made_from_the_r2scan_host": {"lattice_angstrom": [[10.618, 0.159, -0.004], [0.159, 11.308, 0.23], [-0.005, 0.229, 10.898]], "positions_angstrom": {"Al1": [0.99, 9.96, 5.15], "Al2": [2.52, 11.26, 3.13], "Al3": [4.6, 9.72, 4.42], "Al4": [9.24, 10.96, 9.61], "Al5": [4.25, 2.27, 3.97], "Al6": [3.45, 5.4, 7.94], "Al7": [0.37, 10.29, 1.71], "Al8": [7.95, 9.86, 1.03], "Al9": [1.33, 5.86, 6.26], "Al10": [2.02, 4.98, 10.68], "Al11": [8.77, 0.58, 6.3], "Al12": [4.76, 6.37, 10.6], "Al13": [8.96, 1.45, 0.62], "Al14": [5.3, 5.09, 2.77], "Al15": [1.32, 0.73, 10.4], "Al16": [6.18, 1.04, 2.01], "Al17": [0.28, 8.64, 10.12], "Al18": [4.34, 3.21, 1.13], "Al19": [1.11, 1.17, 5.49], "Al20": [1.08, 3.37, 8.15], "Al21": [9.32, 8.65, 3.55], "Al22": [3.36, 9.65, 9.55], "Al23": [10.14, 5.83, 8.77], "Al24": [3.46, 7.29, 4.1], "Al25": [6.49, 0.38, 4.96], "Al26": [2.28, 7.64, 0.85], "Al27": [2.99, 8.5, 6.92], "Al28": [2.62, 1.19, 8.22], "Hf29": [7.99, 7.47, 10.2], "Hf30": [9.93, 8.75, 7.07], "Hf31": [6.82, 5.94, 7.63], "Hf32": [9.13, 1.92, 3.62], "Hf33": [6.51, 9.34, 7.4], "Hf34": [1.32, 2.82, 2.35], "Hf35": [6.52, 7.05, 4.59], "Hf36": [5.72, 0.67, 9.84], "Hf37": [8.48, 2.88, 8.6], "Hf38": [5.12, 9.12, 1.51], "Hf39": [1.18, 5.87, 3.1], "Hf40": [9.1, 4.32, 5.71], "Hf41": [8.8, 5.41, 2.33], "O42": [9.84, 7.03, 2.91], "O43": [-0.4, 8.75, 5.03], "O44": [10.76, 5.18, 5.09], "O45": [4.16, 9.29, 8.01], "O46": [4.97, 4.94, 0.99], "O47": [6.89, 5.74, 3.03], "O48": [3.45, 5.52, 9.72], "O49": [10.42, 11.64, 10.9], "O50": [6.49, 10.65, 1.79], "O51": [8.18, 5.79, 0.59], "O52": [8.33, 10.14, 6.82], "O53": [2.52, 7.51, 2.63], "O54": [5.89, 7.5, 6.52], "O55": [1.64, 2.17, 9.41], "O56": [6.76, 1.24, 6.45], "O57": [10.59, 6.75, 7.27], "O58": [5.05, 4.78, 7.62], "O59": [10.23, 1.65, 1.87], "O60": [4.64, 5.96, 4.13], "O61": [2.31, 4.28, 3.22], "O62": [3.49, 8.68, 5.24], "O63": [6.07, 6.77, 9.51], "O64": [2.81, 6.82, 7.22], "O65": [4.97, 3.37, 2.82], "O66": [10.62, 11.42, 5.97], "O67": [7.7, 8.43, 4.06], "O68": [5.77, 10.23, 5.6], "O69": [8.99, 0.97, 8.14], "O70": [7.84, 5.96, 5.76], "O71": [7.95, 7.96, 8.06], "O72": [8.13, 0.37, 4.42], "O73": [9.1, 2.97, 10.39], "O74": [4.14, 7.57, 0.55], "O75": [10.39, 9.83, 8.73], "O76": [0.83, 8.78, 0.91], "O77": [2.26, -0.05, 4.84], "O78": [2.14, 8.4, 9.92], "O79": [8.38, 5.52, 8.87], "O80": [8.55, 3.84, 3.77], "O81": [9.14, 2.3, 5.74], "O82": [1.06, 10.2, 3.36], "O83": [5.16, 8.28, 3.45], "O84": [6.88, 8.38, 0.8], "O85": [0.81, 4.68, 9.48], "O86": [9.29, 9.92, 2.24], "O87": [1.63, 1.9, 6.98], "O88": [1.64, 6.0, 0.91], "O89": [4.33, 1.43, 8.38], "O90": [7.76, 1.75, 1.97], "O91": [5.18, 1.71, 0.68], "O92": [10.57, 4.48, 2.12], "O93": [4.48, 10.43, 10.74], "O94": [1.75, 0.12, 1.15], "O95": [4.0, 10.35, 2.89], "O96": [7.82, 0.41, 10.65], "O97": [10.08, 7.26, 9.83], "O98": [0.55, 2.11, 4.11], "O99": [2.31, 11.07, 9.36], "O100": [10.04, 3.94, 7.63], "O101": [2.12, 4.47, 7.22], "O102": [8.93, 9.39, 10.57], "O103": [7.35, 3.9, 7.08], "O104": [2.63, 3.32, 0.68], "O105": [5.53, 1.03, 3.66], "O106": [4.38, 2.61, 5.63], "O107": [2.01, 6.57, 4.81], "O108": [2.95, 1.66, 2.95], "O109": [6.58, 10.49, 9.0], "O110": [6.56, 2.34, 9.05], "O111": [1.36, 9.09, 6.71], "V112": [5.57, 2.73, 7.17]}}, "gap_in_hse06_ev": 5.74, "gap_in_r2scan_ev": 4.64, "levels": [{"charges": "+1/0", "above_valence_edge_in_hse06_ev": 1.68, "below_conduction_edge_in_hse06_ev": 4.06, "above_valence_edge_in_r2scan_ev": 1.4}, {"charges": "0/−1", "above_valence_edge_in_hse06_ev": 2.84, "below_conduction_edge_in_hse06_ev": 2.9, "above_valence_edge_in_r2scan_ev": 2.41}, {"charges": "−1/−2", "above_valence_edge_in_hse06_ev": 4.57, "below_conduction_edge_in_hse06_ev": 1.17, "above_valence_edge_in_r2scan_ev": 3.79}], "vertical_levels": [{"from_charge": "+1", "to_charge": "0", "above_valence_edge_in_hse06_ev": 3.04, "below_conduction_edge_in_hse06_ev": 2.7}, {"from_charge": "0", "to_charge": "+1", "above_valence_edge_in_hse06_ev": 0.39, "below_conduction_edge_in_hse06_ev": 5.35}, {"from_charge": "0", "to_charge": "−1", "above_valence_edge_in_hse06_ev": 4.34, "below_conduction_edge_in_hse06_ev": 1.4}, {"from_charge": "−1", "to_charge": "0", "above_valence_edge_in_hse06_ev": 1.31, "below_conduction_edge_in_hse06_ev": 4.43}, {"from_charge": "−1", "to_charge": "−2", "above_valence_edge_in_hse06_ev": 5.78, "below_conduction_edge_in_hse06_ev": -0.04, "notes_on_hse06": ["Here it lies within the conduction band."]}, {"from_charge": "−2", "to_charge": "−1", "above_valence_edge_in_hse06_ev": 3.3, "below_conduction_edge_in_hse06_ev": 2.44}], "u_by_charge_in_hse06_ev": {"0": 1.16, "−1": 1.73}, "states_in_hse06": [{"charge": "+1", "unpaired_electrons": 0, "lowest_of_the_charges_tried_at_fermi_levels": "below 1.68 eV", "formation_energy_in_r2scan_ev": 2.53, "correction_included_in_hse06_ev": -0.07, "bonds_of_the_added_V": "O at 1.70, O at 1.74, O at 1.78, O at 2.00, O at 2.12, O at 2.24 Å", "unpaired_electrons_tried_in_either_method": [0], "starts": {"HSE06": 1, "r²SCAN": 7}, "largest_force_ev_per_angstrom": 0.033, "relaxed_positions_of_atoms_that_moved_over_0.15_angstrom": {"O56": [6.5, 1.29, 6.48], "O79": [8.36, 5.32, 8.73], "O103": [7.14, 3.72, 6.94], "O106": [4.62, 2.79, 5.74], "O110": [6.5, 2.41, 8.91], "V112": [5.71, 2.66, 7.1]}}, {"charge": "0", "unpaired_electrons": 1, "carriers": "on or beside the defect", "lowest_of_the_charges_tried_at_fermi_levels": "above 1.68 eV and below 2.84 eV", "formation_energy_in_r2scan_ev": 3.93, "bonds_of_the_added_V": "O at 1.75, O at 1.90, O at 1.92, O at 2.00, O at 2.15, O at 2.23 Å", "atoms_with_most_spin": [{"atom": "V112", "spin": 0.98}], "unpaired_electrons_tried_in_either_method": [1], "starts": {"HSE06": 1, "r²SCAN": 8}, "largest_force_ev_per_angstrom": 0.028, "relaxed_positions_of_atoms_that_moved_over_0.15_angstrom": {"O106": [4.67, 2.72, 5.71], "O110": [6.5, 2.41, 8.92], "V112": [5.71, 2.74, 7.11]}}, {"charge": "−1", "unpaired_electrons": 2, "carriers": "on or beside the defect", "lowest_of_the_charges_tried_at_fermi_levels": "above 2.84 eV and below 4.57 eV", "formation_energy_in_r2scan_ev": 6.35, "correction_included_in_hse06_ev": 0.3, "bonds_of_the_added_V": "O at 1.98, O at 1.99, O at 2.01, O at 2.02, O at 2.11, O at 2.22 Å", "atoms_with_most_spin": [{"atom": "V112", "spin": 1.85}], "unpaired_electrons_tried_in_either_method": [0, 2], "starts": {"HSE06": 1, "r²SCAN": 10}, "largest_force_ev_per_angstrom": 0.026, "relaxed_positions_of_atoms_that_moved_over_0.15_angstrom": {"Al25": [6.17, 0.79, 5.2], "Hf37": [8.47, 2.75, 8.48], "O56": [6.88, 1.2, 6.77], "O66": [10.5, 11.44, 5.84], "O68": [5.69, 10.42, 5.69], "O72": [7.85, 0.61, 4.53], "O105": [5.43, 0.91, 3.55], "O106": [4.9, 2.23, 5.57], "V112": [5.73, 2.78, 7.3]}}, {"charge": "−2", "unpaired_electrons": 3, "carriers": "on or beside the defect", "lowest_of_the_charges_tried_at_fermi_levels": "above 4.57 eV", "formation_energy_in_r2scan_ev": 10.14, "correction_included_in_hse06_ev": 0.89, "bonds_of_the_added_V": "O at 2.08, O at 2.12, O at 2.12, O at 2.16, O at 2.24, O at 2.25 Å", "atoms_with_most_spin": [{"atom": "V112", "spin": 2.68}], "unpaired_electrons_tried_in_either_method": [1, 3], "starts": {"HSE06": 1, "r²SCAN": 11}, "largest_force_ev_per_angstrom": 0.022, "relaxed_positions_of_atoms_that_moved_over_0.15_angstrom": {"Al11": [8.59, 0.58, 6.3], "Al25": [6.11, 0.81, 5.21], "Hf37": [8.43, 2.76, 8.5], "O56": [6.85, 1.08, 6.8], "O66": [10.47, 11.47, 5.79], "O68": [5.67, 10.42, 5.68], "O72": [7.8, 0.64, 4.52], "O73": [9.18, 2.88, 10.28], "O105": [5.4, 0.87, 3.52], "O106": [4.85, 2.18, 5.51], "O110": [6.59, 2.43, 9.21], "V112": [5.67, 2.76, 7.34]}}]}